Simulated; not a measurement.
{"formula": "Ba2TmNbO6", "space_group": "Fm-3m", "property": "point defect", "of": {"defect": "Nb vacancy"}, "method": {"name": "r²SCAN supercell at one k-point, searched from several starting structures in PBEsol, relaxed in VASP, given its energies by single points in our DFT code, corrected for its size, and set against HSE06's band edges", "program": "VASP 6.6.1 for the supercells' structures, with our DFT code for their energies, our DFT code for the band edges and the permittivity, and pydefect 0.10.1 for the correction", "known_error": "This sort of defect wasn't checked systematically, but donors' levels deeper than 0.1 eV were 0.4 eV from measured ones on average, and anion vacancies' 0.6 eV; formation energies were 0.5 eV off for Schottky and Frenkel pairs, nearly all in halides, and a like calculation of neutral oxygen vacancies was 0.8 eV off. All those tests but the oxygen vacancies' had VASP's energies for the supercells, and not our DFT code's. The cells weren't relaxed again in our DFT code, which would usually change the energies only slightly. A capture's relaxation and emission peak are more sensitive to that."}, "notes": ["Aligned by the mean electrostatic potential, HSE06's valence-band top lies 0.72 eV below r²SCAN's, and its conduction-band bottom 0.32 eV above r²SCAN's, whose gap is 3.46 eV with the supercell's settings. The 4f electrons of Tm are held in the core, so any band edge, level or trapping that they would bring is left out. Unless it is said below, a deep level stays put while those edges move, so its depth changes by that edge's shift.", "The remaining notes are on the crystal's structure and ground state.", "Tm is calculated as trivalent, with its 4f electrons held in the core, so their moment and levels are left out. Its PAW file is pslibrary's, regenerated with an added f projector that was set by agreement with VASP.", "Tm's empty 4f level may really lie below the conduction band, and narrow the gap.", "The gap in r²SCAN is usually too narrow, unless a real 4f level lies inside it."], "caution": "Some of these results are doubtful; see the notes after them.", "values": {"host_band_gap_eV": 4.5, "stable_charges": null, "transition_levels": [{"charges": "+3/-1", "above_valence_band_eV": null, "below_conduction_band_eV": null}, {"charges": "-1/-5", "above_valence_band_eV": null, "below_conduction_band_eV": null}], "formation_energy_with_fermi_level_at_valence_band_top_eV": {"+3": 1.83, "+2": 3.5, "+1": 5.16, "0": null, "-1": 8.0, "-2": null, "-3": null, "-4": null, "-5": null}, "formation_energy_with_fermi_level_in_mid_gap_eV": null, "growth_for_these_energies": {"favours_the_defect": "most", "chemical_potentials_from_elements_at_0_K_eV": {"Nb": -10.52}, "in_equilibrium_with": ["O₂ gas at 1000 K and 1 bar", "solid BaO from the Materials Project", "solid BaTm₂O₄ from the Materials Project"]}, "opposite_growth": {"chemical_potentials_from_elements_at_0_K_eV": {"Nb": 0.0}, "in_equilibrium_with": ["elemental Nb"], "adds_to_formation_energy_eV": 10.52}}, "structure": {"cell": {"a": 8.396}, "sites": [["Ba", "8c", 0.25, 0.25, 0.25], ["Tm", "4a", 0, 0, 0], ["Nb", "4b", 0.5, 0.5, 0.5], ["O", "24e", 0.2622, 0, 0]], "relaxed_in": "r²SCAN", "starting_structure": "a calculated one from the Materials Project"}, "ground_state": {"method": "r²SCAN", "program": "our DFT code", "energy_above_hull_meV_per_atom": 0, "magnetic_order_without_4f_moments": "none"}, "notes_on_the_results": {"notes": ["Charges from +3 to −5 were calculated, in a supercell of 60 atoms whose images lie 10.3 Å apart. There, at one mean-value k-point, away from Γ, VASP relaxed 69 defect structures with PBEsol, and then, with r²SCAN, the best at each charge that the defect held. A relaxation stops, often at its first step in the second functional, once it is predicted to gain under 4 meV more in the first or 8 meV in the second, and that gain is counted. One that runs out of steps may have up to 50 meV left. The size correction (after Kumagai and Oba) uses a static permittivity of 45.", "The formation energies and levels are from single points in our DFT code with r²SCAN, at the same k-point, on the structures that VASP relaxed: the perfect cell's and the defect's at charges of +3, +2, +1, 0, −1, −2, −3, −4 and −5. The elements' energies are our DFT code's too, as the chemical potentials are. The structures, the spins, the orbitals that decide which states count and the relaxation that follows a capture are VASP's. So are r²SCAN's own gap and band edges above, and the energy by which the perfect crystal traps a carrier, which therefore compares only roughly with the energies here. Our DFT code holds the 4f electrons of Tm in the core too, with an f projector that was set by agreement with VASP.", "At a charge of −5, its 6 nearest O (at first 2.00 Å away) move about 0.2 Å outwards. At a charge of −1, one O atom nearby moves 1.7 Å towards the site, and then has 2 O at 1.48 Å. At a charge of +3, one O atom nearby moves 1.6 Å, and then has 2 O at 1.46 Å, while one other O atom moves 1.6 Å, and 6 atoms have between them formed 4 O–O bonds of 1.46 Å.", "At a charge of +1 it or the atoms near it can rearrange, but the best such structure that was found misses being stable by 0.24 eV where it comes nearest: one O atom nearby moves 1.6 Å towards the site, and then has 2 O at 1.48 Å, while one other O atom moves 0.8 Å, and 5 atoms have between them formed 3 O–O bonds of 1.47 to 1.52 Å.", "At a charge of −3 or above, the vacancy's holes can bond the anions around it in many ways. So further starting structures brought those anions together, or moved one towards the empty site. The most promising new structures, if any, were also relaxed in r²SCAN, and count where it finds them clearly lower. A still lower one isn't ruled out. At a charge of −5 the correction for the cell's size is 2.7 eV. It takes the charge as a point, and hasn't been tested here at so high a charge, so what rests on that state is less sure than usual. Not every starting structure settled in the search for a distortion that traps a hole at a charge of −5, so a lower state at a charge of −4 may have been missed.", "These further numbers aren't settled. At a charge of −4 the search for a trapped hole found one that is bound, but without the hole that structure relaxes in PBEsol to 0.33 eV below the counted one at −5.", "O₂ is taken as no richer than at 1000 K and 1 bar, and all else is at 0 K. With the Fermi level near enough to the conduction-band bottom its energy is below zero, so it would form until it had pushed the Fermi level back.", "The size correction reaches 2.7 eV, so the energy at a charge of −4 and −5 is less sure. Only the nearest neighbours are listed, so longer bonds may be left out. In such a compound of Nb, HSE06's gap may be too wide as well as too narrow, and the levels' depths err with it. The edges' error also passes into the formation energies of charged states, and of those with a shallow or localised carrier.", "Another form of this crystal is 1 meV per atom lower, so this one may be unstable to a distortion that this supercell can't hold.", "Separate calculations, on this crystal or similar ones, suggest that, at a charge of 0, −1, −2, −3, −4 or −5, the vacancy may have a lower structure than this search found, in which an atom of another element has left its own site for the empty one. So the values that this is estimated to change most aren't given, and others may be off by some tenths of an eV. The other values and notes are for the structures that were found, which may persist behind a barrier that wasn't calculated."]}, "run_times": {"this_property": ["Our DFT code, r²SCAN single point (10 atoms, 4×4×4 k-mesh): 6 s on 4 vCPUs (AMD EPYC).", "Our DFT code, HSE06 single point (10 atoms, 4×4×4 k-mesh): 11 s on 16 vCPUs (AMD EPYC).", "Our DFT code, r²SCAN single point with band energies (10 atoms, 5×5×5 k-mesh, bands at 4 k-points): 5 s on 4 vCPUs (AMD EPYC).", "Our DFT code, r²SCAN DFPT Γ-point phonons, permittivity and Born charges with their ground state (10 atoms, 4×4×4 k-mesh, 4×4×4 k-mesh for the field's response in a reduced basis, 8×8×8 k-mesh for the sum of the electric susceptibility): 3.4 min on 4 vCPUs (AMD EPYC).", "pydefect, finite-size charge corrections, 88 runs: 2 to 5 s each on 4 vCPUs, summing to 3.2 min.", "Our DFT code, r²SCAN single point, 10 runs (1 k-point): from 12 s (59 atoms, charged cell) to 67 s (59 atoms, spin-polarised) on 16 vCPUs (Intel Xeon), summing to 4.5 min.", "Its runs, timed or not, include those on the perfect crystal, and any on an element, but not those behind its hull of competing phases."]}}